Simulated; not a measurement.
{"formula": "Sr2MgO2Cl2", "space_group": "I4/mmm", "property": "band gap", "method": {"name": "HSE06, without phonons or spin–orbit coupling, but for the values that name the coupling", "program": "dft", "known_error": "In our tests on crystals other than halides to which it gave 4 to 6 eV, HSE06 missed 14 measured band gaps by 0.4 eV on average, nearly always too narrow, and 28 edges of absorption by as much, either way."}, "notes": ["Coordinates of k are in the reciprocal axes of the conventional cell."], "structure": {"cell": {"a": 4.077, "c": 15.145}, "sites": [["Sr", "4e", 0, 0, 0.3936], ["Mg", "2a", 0, 0, 0], ["O", "4c", 0, 0.5, 0], ["Cl", "4e", 0, 0, 0.1794]], "relaxed_in": "r²SCAN", "starting_structure": "a calculated one from the Open Quantum Materials Database"}, "values": {"band_gap_eV": 5.32, "gap_type": "indirect", "valence_top_at": "zone-boundary point k = (0.5, 0.5, 0.5)", "conduction_bottom_at": "zone-boundary point k = (0, 0, 1)", "least_direct_gap_eV": 5.64, "least_direct_gap_at": "zone-boundary point k = (0, 0, 1)", "band_gap_with_spin_orbit_eV": 5.32}, "ground_state": {"method": "r²SCAN", "program": "dft", "energy_above_hull_meV_per_atom": 32, "band_gap_eV": 4.34, "magnetic_order": "none"}, "notes_on_the_results": {"notes": ["Spin–orbit coupling doesn't change the gap in r²SCAN on this structure, and so is taken not to change HSE06's."]}, "run_times": {"this_property": ["HSE06 single point with band energies (7 atoms, 75 k-points, bands at 3 k-points): 9 s on 16 vCPUs (Intel Xeon).", "r²SCAN+SOC single point with band energies (7 atoms, 64 k-points, with a search for the band edges over many further k-points): 8 s on 16 vCPUs (Intel Xeon).", "Together these used 4.5 vCPU-minutes.", "Of these, the runs added for a study of the band edges with spin–orbit coupling (methods run: r²SCAN+SOC) used 2.1 vCPU-minutes.", "A calculation may also rest on runs that weren't added for it."]}}